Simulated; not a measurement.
{"formula": "Pb2O(CO3)", "space_group": "P2_12_12_1", "property": "electronic permittivity and Born charges", "method": {"name": "HSE06 perturbation theory, with the ions held, on the structure from r²SCAN", "program": "dft", "known_error": "In our tests of HSE06 on 19 crystals without moments, the electronic permittivity was typically 2% from the measured one, and at worst 35% too low."}, "notes": ["The indices and the reflectance, at normal incidence, hold well below the gap and above the vibrations, and the polarisability is by Clausius and Mossotti's relation. A single permittivity is a mean over directions, and the single index and the reflectance follow from the mean electronic permittivity. The principal indices are listed lowest first, and the birefringence is their spread.", "Tensors have x along a and y in the plane of a and b, and a Born tensor is that of the atom at its site's listed position, with a row for each direction of the field. An element's sites are numbered in the structure's order.", "The structure's stability wasn't tested in HSE06.", "The values leave out spin–orbit coupling.", "The remaining notes are on the crystal's structure and ground state.", "The gap in r²SCAN is typically 20 to 30% too narrow, by our tests.", "With spin–orbit coupling a gap in r²SCAN is usually too narrow, so it needn't be nearer the real one than the gap without."], "caution": "Some of these results are doubtful; see the notes after them.", "structure": {"cell": {"a": 5.154, "b": 9.412, "c": 9.29}, "sites": [["Pb", "4a", 0.0116, 0.0479, 0.0745], ["Pb", "4a", 0.0454, 0.2393, 0.6536], ["C", "4a", 0.0093, 0.5037, 0.1069], ["O", "4a", 0.0159, 0.4933, 0.9676], ["O", "4a", 0.0429, 0.8172, 0.0683], ["O", "4a", 0.2072, 0.9997, 0.3264], ["O", "4a", 0.2237, 0.517, 0.1768]], "relaxed_in": "r²SCAN", "starting_structure": "a measured one from the Crystallography Open Database"}, "values": {"electronic_permittivity": 3.91, "refractive_index": 1.98, "principal_refractive_indices": [1.882, 2.013, 2.035], "birefringence": 0.153, "reflectance_below_the_gap": 0.108, "electronic_polarisability_Å3_per_formula_unit": 13.2, "electronic_permittivity_tensor": [[4.14, 0, 0], [0, 3.54, 0], [0, 0, 4.05]], "born_charges_e": [{"site": "Pb1", "mean": 3.04, "tensor": [[3.2, -0.07, -0.12], [-0.1, 2.61, 0.33], [-0.11, 0.43, 3.33]]}, {"site": "Pb2", "mean": 2.84, "tensor": [[3.21, -0.19, 0.27], [-0.34, 2.82, -0.21], [-0.02, 0.01, 2.48]]}, {"site": "C", "mean": 2.18, "tensor": [[3.17, 0.22, 0.04], [0.53, 0.17, -0.27], [-0.25, 0.24, 3.2]]}, {"site": "O1", "mean": -1.94, "tensor": [[-2.2, 0.15, -0.05], [0.02, -1.1, 0.4], [0.09, -0.02, -2.53]]}, {"site": "O2", "mean": -2.35, "tensor": [[-2.5, 0.16, -0.82], [0.32, -2.57, -0.43], [-0.5, -0.52, -1.98]]}, {"site": "O3", "mean": -1.87, "tensor": [[-2.4, 0.13, 0.23], [0.33, -0.83, -0.28], [0.26, 0.01, -2.39]]}, {"site": "O4", "mean": -1.89, "tensor": [[-2.47, -0.26, -0.22], [-0.36, -1.1, 0.07], [-0.02, -0.08, -2.11]]}]}, "ground_state": {"method": "r²SCAN", "program": "dft", "energy_above_hull_meV_per_atom": 0, "magnetic_order": "none"}, "notes_on_the_results": {"notes": ["Those differ slightly, which adds to the error of any difference between the runs, and can by itself fail a check.", "The field's k-mesh was a little too coarse. So HSE06's response is corrected by two thirds of the change that r²SCAN shows from that mesh to a converged one, since HSE06's electronic permittivity changed by about that share in our tests. Uncorrected, the mean electronic permittivity is 3.90."]}, "run_times": {"this_property": ["HSE06 single point (28 atoms, 12 k-points): 30 s on 16 vCPUs (AMD EPYC).", "HSE06 DFPT permittivity and Born charges with their ground state (28 atoms, 12 k-points): 14 min on 32 vCPUs (Intel Xeon).", "r²SCAN DFPT permittivity and Born charges with their ground state (28 atoms, 12 k-points): 74 s on 16 vCPUs (AMD EPYC).", "r²SCAN DFPT permittivity and Born charges with their ground state (28 atoms, 24 k-points, further k-points of its own for the field's response): 17 s on 16 vCPUs (AMD EPYC).", "Together these used 8.1 vCPU-hours."]}}